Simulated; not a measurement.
{"formula": "Y5Co2Te", "space_group": "I4/mcm", "property": "altermagnetism and spin splitting", "method": {"name": "r²SCAN", "program": "dft", "known_error": "Its classing of a given order agreed with a second analysis for all 137 antiferromagnets in our tests, so it is as sure as the calculated order and structure."}, "notes": ["The values leave out spin–orbit coupling.", "The remaining notes are on the crystal's structure and ground state.", "r²SCAN can give a metal moments that are too large, or that the real one lacks, and can choose the wrong order."], "caution": "The crystal's structure or ground state is in some doubt; see the notes after the results.", "values": {"is_altermagnet": false, "largest_spin_moment_within_a_sphere_μB": 1.31, "best_other_order_less_best_altermagnet_meV_per_magnetic_atom": -29}, "structure": {"cell": {"a": 7.725, "c": 13.258}, "sites": [["Y", "4c", 0, 0, 0], ["Y", "16l", 0.1527, 0.6527, 0.1354], ["Co", "8h", 0.3619, 0.8619, 0], ["Te", "4a", 0, 0, 0.25]], "relaxed_in": "r²SCAN", "starting_structure": "a calculated one from the Alexandria database"}, "ground_state": {"method": "r²SCAN", "program": "dft", "energy_above_hull_meV_per_atom": 55, "magnetic_order": "antiferromagnetic"}, "notes_on_the_results": {"notes": ["In the calculated order, spins are parallel out to 3.02 Å, and opposed in half of the Co–Co pairs at 4.23 Å and in all at 5.98 Å. The real crystal's pattern can be another.", "It isn't an altermagnet, since a translation takes one spin's atoms to the other's, which makes the two spins' bands the same at every k-point. Of the orders that were searched, the best altermagnet lies 29 meV per Co higher. That compares the best order of each sort on the structure and k-points of the search's rougher runs, and so leaves out what each gains by relaxing.", "The remaining notes are on the crystal's structure and ground state.", "In its magnetic order, a distortion shifts atoms by up to 0.01 Å, which is averaged out in the structure that is given."]}}